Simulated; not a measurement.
{"series": "Al(CH3)BrCl* → AlBrCl* + CH3*, on the clean faces of conductors", "what_changes": "the face", "about": "These values are gathered from the members' own records, and the series may have further members that aren't given here. A pair of members is compared in the methods that have both. The methods disagree on it if two put it in opposite orders, each by more than any stated margin, and it's otherwise too close to tell if one is within that margin. Signs are counted likewise. A percentage is null where the mean size is within the margin. Agreement between methods doesn't show that they're right.", "quantities": [{"quantity": "the reaction's energy, in eV", "methods_and_checks": ["Plane-wave PAW DFT. rev-vdW-DF2 made the structures and vibrations, from starts that learned potentials proposed, and r²SCAN+rVV10, optB88-vdW and RPBE are single points on those structures. optB88-vdW is close kin to rev-vdW-DF2, so their agreement shows little, and RPBE has no dispersion, so it binds large fragments too weakly. A star marks what is adsorbed. Each fragment is alone in its cell on a clean face, where a film that grows is crowded and rough. Energies are electronic, with no zero-point energy unless they say so. Against 9 binding energies of H, O and small molecules on Ru, Rh and Ir, derived from measurements, the mean absolute error was 0.33 eV (29% of the mean size) in rev-vdW-DF2, 0.49 (43%) in r²SCAN+rVV10, 0.33 (29%) in optB88-vdW and 0.29 (25%) in RPBE. In rev-vdW-DF2, all of them were too strong. RPBE's error is mostly that of NH₃ and two alkanes, which it binds too weakly or not at all. In rev-vdW-DF2, 7 differences between them of over 0.2 eV (0.61 on average) were 25% off, and 100% had the right sign. So rev-vdW-DF2 missed our pass mark (0.2 eV and 25%, with differences under 50% off and 85% right in sign). Trends between faces are barely tested. No measured case had a halogen, a precursor or a large ligand, or was on Mo or a compound. In all 26 whole reactions that were checked against tabulated enthalpies (of metal halides, carbonyls and RuO₄), all four methods put the way from the gaseous precursor to the film too far uphill, by a mean 1.6 to 1.9 eV a molecule (47% to 57% of the mean size). Their spread doesn't show this error, and how it's shared among the steps is unknown."], "members": [{"member": "Al₃Sc(111)", "rev-vdW-DF2": 0.34, "r²SCAN+rVV10": 0.28, "optB88-vdW": 0.36, "RPBE": 0.31}, {"member": "Al₃Ta(110)", "rev-vdW-DF2": 0.61, "r²SCAN+rVV10": 0.71, "optB88-vdW": 0.61, "RPBE": 0.5}, {"member": "Al₃Ti(110)", "rev-vdW-DF2": 0.34, "r²SCAN+rVV10": 0.4, "optB88-vdW": 0.35, "RPBE": 0.25}, {"member": "D0₂₃-ZrAl₃(110)", "rev-vdW-DF2": 0.3, "r²SCAN+rVV10": 0.37, "optB88-vdW": 0.32, "RPBE": 0.21}, {"member": "γ-TiAl(110)", "rev-vdW-DF2": 0.3, "r²SCAN+rVV10": 0.34, "optB88-vdW": 0.3, "RPBE": 0.2}], "agreement": {"margin": 0.05, "all methods but RPBE": {"on_each_member's_sign": {"agree": 5, "disagree": 0}, "on_each_pair's_order": {"agree": 4, "disagree": 1, "too_close_to_tell": 5}}, "all methods": {"on_each_member's_sign": {"agree": 5, "disagree": 0}, "on_each_pair's_order": {"agree": 4, "disagree": 3, "too_close_to_tell": 3}}, "r²SCAN+rVV10 against rev-vdW-DF2": {"on_each_member's_sign": {"agree": 5, "disagree": 0}, "on_each_pair's_order": {"agree": 4, "disagree": 0, "too_close_to_tell": 6}, "mean_difference": 0.042, "mean_absolute_difference_as_percent_of_the_mean_size": 17.5, "mean_absolute_difference_in_changes_between_members_as_percent_of_their_mean_size": 53.0}, "optB88-vdW against rev-vdW-DF2": {"on_each_member's_sign": {"agree": 5, "disagree": 0}, "on_each_pair's_order": {"agree": 4, "disagree": 0, "too_close_to_tell": 6}, "mean_difference": 0.01, "mean_absolute_difference_as_percent_of_the_mean_size": 2.6, "mean_absolute_difference_in_changes_between_members_as_percent_of_their_mean_size": 9.1}, "RPBE against rev-vdW-DF2": {"on_each_member's_sign": {"agree": 5, "disagree": 0}, "on_each_pair's_order": {"agree": 4, "disagree": 0, "too_close_to_tell": 6}, "mean_difference": -0.084, "mean_absolute_difference_as_percent_of_the_mean_size": 22.2, "mean_absolute_difference_in_changes_between_members_as_percent_of_their_mean_size": 25.8}}}, {"quantity": "the barrier, as the rise from the reactants to the highest of them, the top and the products, in eV", "methods_and_checks": ["Plane-wave PAW DFT. rev-vdW-DF2 made the structures and vibrations, from starts that learned potentials proposed, and r²SCAN+rVV10, optB88-vdW and RPBE are single points on those structures. optB88-vdW is close kin to rev-vdW-DF2, so their agreement shows little, and RPBE has no dispersion, so it binds large fragments too weakly. A star marks what is adsorbed. Each fragment is alone in its cell on a clean face, where a film that grows is crowded and rough. Energies are electronic, with no zero-point energy unless they say so. Against 15 barriers of small molecules on Ru, Rh, Ir and NiAl, derived from measurements (three are those of functionals that match molecular beams, one of them RPBE), the mean absolute error was 0.41 eV (46% of the mean size) in rev-vdW-DF2, 0.50 (55%) in r²SCAN+rVV10, 0.35 (39%) in optB88-vdW and 0.16 (18%) in RPBE. On average rev-vdW-DF2 put the 7 from the gas 0.56 eV (77%) too low, the 5 splittings on the surface 0.29 eV (31%) too low and the 3 recombinations 0.28 eV (22%) too high. In rev-vdW-DF2, 29 differences between them of over 0.2 eV (0.87 on average) were 58% off, and 86% had the right sign. So rev-vdW-DF2 missed our pass mark (0.2 eV and 25%, with differences under 50% off and 85% right in sign). RPBE met it. Trends between faces are barely tested. No measured case had a halogen, a precursor or a large ligand, or was on Mo or a silicide. In all 26 whole reactions that were checked against tabulated enthalpies (of metal halides, carbonyls and RuO₄), all four methods put the way from the gaseous precursor to the film too far uphill, by a mean 1.6 to 1.9 eV a molecule (47% to 57% of the mean size). Their spread doesn't show this error, and how it's shared among the steps is unknown."], "members": [{"member": "Al₃Sc(111)", "rev-vdW-DF2": 0.89, "r²SCAN+rVV10": 0.84, "optB88-vdW": 0.92, "RPBE": 0.92}, {"member": "Al₃Ta(110)", "note": "On a rigid slab the saddle has no imaginary mode, so its lowest one is left out of the rates.", "rev-vdW-DF2": 0.79, "r²SCAN+rVV10": 0.8, "optB88-vdW": 0.83, "RPBE": 0.81}, {"member": "Al₃Ti(110)", "rev-vdW-DF2": 0.34, "r²SCAN+rVV10": 0.4, "optB88-vdW": 0.35, "RPBE": 0.37}, {"member": "D0₂₃-ZrAl₃(110)", "rev-vdW-DF2": 0.32, "r²SCAN+rVV10": 0.37, "optB88-vdW": 0.35, "RPBE": 0.37}, {"member": "γ-TiAl(110)", "rev-vdW-DF2": 0.34, "r²SCAN+rVV10": 0.35, "optB88-vdW": 0.36, "RPBE": 0.38}], "agreement": {"margin": 0.05, "all methods but RPBE": {"on_each_member's_sign": {"agree": 5, "disagree": 0}, "on_each_pair's_order": {"agree": 6, "disagree": 0, "too_close_to_tell": 4}}, "all methods": {"on_each_member's_sign": {"agree": 5, "disagree": 0}, "on_each_pair's_order": {"agree": 6, "disagree": 0, "too_close_to_tell": 4}}, "r²SCAN+rVV10 against rev-vdW-DF2": {"on_each_member's_sign": {"agree": 5, "disagree": 0}, "on_each_pair's_order": {"agree": 6, "disagree": 0, "too_close_to_tell": 4}, "mean_difference": 0.016, "mean_absolute_difference_as_percent_of_the_mean_size": 6.7, "mean_absolute_difference_in_changes_between_members_as_percent_of_their_mean_size": 16.4}, "optB88-vdW against rev-vdW-DF2": {"on_each_member's_sign": {"agree": 5, "disagree": 0}, "on_each_pair's_order": {"agree": 7, "disagree": 0, "too_close_to_tell": 3}, "mean_difference": 0.026, "mean_absolute_difference_as_percent_of_the_mean_size": 4.9, "mean_absolute_difference_in_changes_between_members_as_percent_of_their_mean_size": 4.4}, "RPBE against rev-vdW-DF2": {"on_each_member's_sign": {"agree": 5, "disagree": 0}, "on_each_pair's_order": {"agree": 7, "disagree": 0, "too_close_to_tell": 3}, "mean_difference": 0.034, "mean_absolute_difference_as_percent_of_the_mean_size": 6.3, "mean_absolute_difference_in_changes_between_members_as_percent_of_their_mean_size": 4.4}}}]}